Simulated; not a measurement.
{"title": "HCl turning OH into H₂O, on Ir(111), with a quarter layer of O in fcc hollows (2×2) (after 1 HCl)", "sort": "an anion's removal by an acid", "process": "chemical etching, by neutral molecules or atoms in a vacuum, with no ions, light or solvent", "equation": "*Ir + *OH + HCl(g) → *Ir–Cl + H₂O(g)", "notation": "A star marks an atom that is bound to the rest of the solid, a dot a dangling bond, and (g) one molecule or atom in the gas. A cation is written with every halogen that touches it, shared ones included, and without its other anions, so that isn't its valence.", "surface": "Ir(111), with a quarter layer of O in fcc hollows (2×2). The surface had already been through *Ir + *O + HCl(g) → *Ir–Cl + *O–H. Each earlier step gave the lowest such product that a search found, whatever its barrier.", "molecules": ["HCl, hydrogen chloride"], "series": [{"series": "A molecule parts over two of the surface's atoms (the etchant: HCl; the proton's relay: none; the earlier steps: 1 × HCl on one anion; the atoms to which its halves are drawn: a cation and OH)", "what_changes": "the surface and its site", "here": "Ir(111), with a quarter layer of O in fcc hollows (2×2); Ir and OH"}, {"series": "A molecule parts over two of the surface's atoms (the etchant: HX; the proton's relay: none; the surface: Ir(111), with a quarter layer of O in fcc hollows (2×2); the earlier steps: 1 × HX on one O; the atoms to which its halves are drawn: Ir and OH)", "what_changes": "the halogen X", "here": "Cl"}], "method": {"slab": "The slab was cut from the bulk crystal, with 4 atomic layers. The lowest 2 are held at the bulk's places. For this record DFT relaxed all but the 32 held atoms of the slab's 70 (Ir₆₄HO₄Cl), in a periodic cell of 10.84 by 10.84 Å at 120° (1.02 nm²) that is 25 Å high.", "dft": "Plane-wave PAW DFT, with a cutoff of 570 eV (around which the plane waves fade out), a 3×3 mesh of k-points shifted from Γ by 0.5 and 0.5 of a step, Gaussian smearing of 0.2 eV and a dipole correction. Each gas is one molecule in a box, at the same cutoff. Structures were converged on r²SCAN+rVV10's own forces, to 0.03 eV/Å unless a doubt says otherwise, by our optimiser, in which a learned potential only chooses the next point. Each energy is then a single point with a search for lower electronic states, magnetic ones included. The values in rev-vdW-DF2 and RPBE are such single points on r²SCAN+rVV10's structures, and not those methods' own minima or saddles. RPBE has no dispersion term, so can put a state that dispersion binds, as it does a large adsorbed molecule, far too high.", "search": "Paths were searched with the potential PET-MAD (PET-MAD-S 1.6, learned from r²SCAN without spin), with D3(BJ) added. From 6 choices of reacting atoms it relaxed 120 poses with the bonds half made, tried to climb from 15 of them to saddles, and drove the bonds from 10 other starts, and found 10 paths, repeats included. The choices were of these sorts: over two bonded atoms; over two atoms that aren't bonded. One of the lowest paths was then tried in DFT. A lower path, or another reaction altogether, may exist. Any barrier between the gas and the path's start wasn't searched for in DFT. Beside those counts, a second search from 28 new starts, with another learned potential, offered DFT two further paths. The lowest product was also sought by a second search, from new starts.", "zero_point_terms": "They are harmonic, from the vibrations of 7 atoms at and around the reacting bonds, with all the others held."}, "known_errors": ["This sort of step hasn't been checked against measurements. Where 17 saddles from the same search were set against experiments, mostly for small molecules on silicon and metals, r²SCAN+rVV10's energy from the gas was off by 0.38 eV on average (70% of their mean size), and too low in 16. In a related check of 14 measured bonds of H, O, Cl and I atoms to metals, r²SCAN+rVV10 overbound by a mean 12% (28% in the four with a halogen), where RPBE erred by 5%.", "In a random 44 steps with a whole barrier, a harder search from another seed moved that by a mean 0.04 eV (3%), and lowered no highest saddle by over 0.05 eV, but in two it found only a barrier 0.3 or 0.5 eV (5 or 48%) higher. Of eight with a partial or stray path, it lowered one by 1.05 eV (75% of those barriers' mean). Of 11 with no barrier, it gave a saddle in one. ", "Energies are electronic ones, extrapolated to no smearing, with no zero-point, thermal or entropy terms and no spin–orbit coupling. They hold for this slab and coverage, and the slab's size wasn't varied for this case.", "A surface that earlier steps prepared may not be in its lowest form. "], "reacting_bonds": {"mechanism_searched": "The molecule's Cl goes to Ir. Its H goes to OH, which leaves as H₂O.", "site_and_mechanism": "over two atoms that aren't bonded", "bonds_to_form": ["Ir56–Cl71", "O65–H72"], "bonds_to_break": ["Cl71–H72"], "bonds_free_to_break_or_stay": ["O65–Ir49", "O65–Ir53"]}, "outcome": "No barrier was found along this path. DFT followed it downhill to the reacted state. It starts 0.18 eV below the reactants apart, with the gas's nearest atom 2.7 Å from one of the surface's. The step's largest rise is from the path's end to the products apart.", "values": [{"quantity": "barrier from the path's start to its end", "definition": "No saddle was found, in r²SCAN+rVV10. The other methods didn't test that.", "eV": {"r²SCAN+rVV10": 0.0}}, {"quantity": "largest rise", "definition": "Each method's own largest rise from one state to a later one, between the reactants and the products, among the states that it calculated. In r²SCAN+rVV10 it's from the path's end to the products apart. In r²SCAN+rVV10 its surface after the step lies 0.18 eV above the lowest product found, so a better way to the gas may need up to that much less.", "eV": {"r²SCAN+rVV10": 1.12, "rev-vdW-DF2": 0.91, "RPBE": 0.31}, "agreement": "The slab's 2 methods with dispersion span 0.21 eV, or 19% of r²SCAN+rVV10's value.", "zero_point_term_to_add_eV": {"r²SCAN+rVV10": -0.1}}, {"quantity": "reaction energy", "definition": "The energy of the products apart less that of the reactants apart. It's negative where the step releases energy. The surface after was relaxed from this path's end, and may not be in its lowest form.", "eV": {"r²SCAN+rVV10": -0.86, "rev-vdW-DF2": -0.86, "RPBE": -0.91}, "agreement": "The slab's 2 methods with dispersion agree on the sign, and span 0.00 eV, or 0% of r²SCAN+rVV10's value. RPBE, without dispersion, has the same sign as r²SCAN+rVV10.", "zero_point_term_to_add_eV": {"r²SCAN+rVV10": 0.06}}, {"quantity": "reaction energy to the lowest product found", "definition": "The same equation's energy, to the lowest product of a separate search over sites and conformers, which a learned potential proposed and DFT relaxed. No path to that product was calculated. This case's series take this value. Its route or site: over two atoms that aren't bonded. In it Cl71 is bonded to Ir52, Ir53 and Ir49.", "eV": {"r²SCAN+rVV10": -1.05, "rev-vdW-DF2": -1.0, "RPBE": -0.92}, "agreement": "The slab's 2 methods with dispersion agree on the sign, and span 0.05 eV, or 5% of r²SCAN+rVV10's value. RPBE, without dispersion, has the same sign as r²SCAN+rVV10."}, {"quantity": "reaction energy before anything leaves", "definition": "The energy of the path's end less that of the reactants apart.", "eV": {"r²SCAN+rVV10": -1.99, "rev-vdW-DF2": -1.77, "RPBE": -1.21}, "agreement": "The slab's 2 methods with dispersion agree on the sign, and span 0.22 eV, or 11% of r²SCAN+rVV10's value. RPBE, without dispersion, has the same sign as r²SCAN+rVV10.", "zero_point_term_to_add_eV": {"r²SCAN+rVV10": 0.16}}, {"quantity": "desorption energy of what leaves", "definition": "The energy of the products apart less that of the path's end. It includes the surface's relaxation afterwards, and no barrier to it was searched for. In r²SCAN+rVV10 its surface after the step lies 0.18 eV above the lowest product found, so a better way to the gas may need up to that much less.", "eV": {"r²SCAN+rVV10": 1.12, "rev-vdW-DF2": 0.91, "RPBE": 0.31}, "agreement": "The slab's 2 methods with dispersion agree on the sign, and span 0.21 eV, or 19% of r²SCAN+rVV10's value. RPBE, without dispersion, has the same sign as r²SCAN+rVV10.", "zero_point_term_to_add_eV": {"r²SCAN+rVV10": -0.1}}], "states": {"about": "All of these are r²SCAN+rVV10's, unless a key names another method. An atom's number is its place in the cell, and a bonded neighbour is any atom within about 1.3 times the sum of the covalent radii, which at a saddle can be a mere contact. Energies count from the surface before the step, with any arriving gas far away. Stiff vibrations are the harmonic ones above 1300 cm⁻¹, of the atoms around the reacting bonds alone. Where a molecule has no bound empty level, its LUMO is a state of its box. A d band's centre is taken from 10 eV below the Fermi level to 5 eV above. The dipole is the whole cell's, and is positive where its positive end is on top.", "in_order": [{"state": "the surface before the step", "is": "a minimum", "lengths_Å": {"O65–Ir49": 2.12, "O65–Ir53": 2.12}, "stiff_vibrations_per_cm": [3227], "bonded_neighbours_Å": {"Ir49": "O65 2.12, 9 Ir at 2.64 to 2.79", "Ir53": "O65 2.12, 9 Ir at 2.65 to 2.79", "Ir56": "9 Ir at 2.67 to 2.74", "O65": "H70 0.99, Ir53 2.12, Ir49 2.12"}, "bader_charges_e": {"Ir49": 0.19, "Ir53": 0.2, "Ir56": -0.05, "O65": -1.02}, "work_function_eV": 5.87, "d_band_centres_from_the_fermi_level_eV": {"Ir49": -2.62, "Ir53": -2.62, "Ir56": -2.37}, "dipole_e_Å": -0.14}, {"state": "the arriving gas", "is": "a molecule of HCl", "lengths_Å": {"Cl71–H72": 1.28}, "stiff_vibrations_per_cm": [2973], "bonded_neighbours_Å": {"Cl71": "H72 1.28", "H72": "Cl71 1.28"}, "bader_charges_e": {"Cl71": -0.29, "H72": 0.29}, "homo_lumo_gap_eV": {"r²SCAN+rVV10": 7.77}}, {"state": "the path's start", "is": "no minimum, but the point from which DFT's free relaxation began, as the potential's search placed it", "energy_eV": -0.18, "lengths_Å": {"Ir56–Cl71": 4.4, "O65–H72": 2.74, "Cl71–H72": 1.28, "O65–Ir49": 2.13, "O65–Ir53": 2.13}}, {"state": "the path's end", "is": "a minimum", "energy_eV": -1.99, "lengths_Å": {"Ir56–Cl71": 2.34, "O65–H72": 0.98, "Cl71–H72": 2.06, "O65–Ir49": 3.33, "O65–Ir53": 2.12}, "stiff_vibrations_per_cm": [1465, 3283, 3358], "bonded_neighbours_Å": {"Ir49": "9 Ir at 2.63 to 2.75", "Ir53": "O65 2.12, 9 Ir at 2.67 to 2.75", "Ir56": "Cl71 2.34, 9 Ir at 2.70 to 2.75", "O65": "H72 0.98, H70 0.99, Ir53 2.12", "Cl71": "Ir56 2.34", "H72": "O65 0.98"}, "bader_charges_e": {"Ir49": -0.01, "Ir53": 0.2, "Ir56": 0.13, "O65": -1.17, "Cl71": -0.45, "H72": 0.63}, "work_function_eV": 5.79, "dipole_e_Å": -0.09}, {"state": "the surface after the step", "is": "a minimum", "lengths_Å": {"Ir56–Cl71": 2.3}, "bonded_neighbours_Å": {"Ir49": "9 Ir at 2.64 to 2.75", "Ir53": "9 Ir at 2.65 to 2.75", "Ir56": "Cl71 2.30, 9 Ir at 2.68 to 2.76", "Cl71": "Ir56 2.30"}, "bader_charges_e": {"Ir49": -0.01, "Ir53": 0.03, "Ir56": 0.15, "Cl71": -0.38}, "work_function_eV": 6.22, "dipole_e_Å": -0.33}, {"state": "the leaving gas", "is": "a molecule of H₂O", "lengths_Å": {"O65–H72": 0.96}, "stiff_vibrations_per_cm": [1642, 3812, 3912], "bonded_neighbours_Å": {"O65": "H70 0.96, H72 0.96", "H72": "O65 0.96"}, "bader_charges_e": {"O65": -1.14, "H72": 0.57}, "homo_lumo_gap_eV": {"r²SCAN+rVV10": 7.22}}]}, "structures": {"about": "Positions in Å of the reacting groups and the atoms that hold them, with the vacuum along +z. The minima and saddles are r²SCAN+rVV10's. The slab is periodic in its plane, so two bonded atoms may be printed a cell apart.", "the path's start": "Ir49 0.01 6.27 12.61; Ir53 2.71 6.27 12.61; Ir56 4.04 3.92 12.57; O65 1.36 5.92 14.22; H70 1.36 6.75 14.76; Cl71 3.63 5.01 16.81; H72 2.39 4.88 16.53", "the path's end": "Ir49 -0.04 6.25 12.54; Ir53 2.71 6.26 12.60; Ir56 4.06 3.91 12.64; O65 2.49 6.14 14.71; H70 2.36 7.02 15.12; Cl71 4.20 3.80 14.97; H72 3.19 5.59 15.12"}, "run_times": ["search for the lowest product with the learned potential PET-MAD and D3(BJ), 2 runs (70 to 72 atoms): 121 to 241 s each on 16 vCPUs (AMD EPYC).", "r²SCAN+rVV10 relaxation, with the learned potential PET-MAD choosing the steps, 13 runs (68 to 72 atoms): 123 to 1,456 s each on 16 vCPUs (AMD EPYC, Intel Xeon).", "r²SCAN+rVV10 single point, with a search for lower electronic states, 15 runs (68 to 72 atoms): 859 to 2,137 s each on 16 vCPUs (AMD EPYC, Intel Xeon).", "r²SCAN+rVV10 relaxation of a molecule in the DFT code, with the learned potential PET-MAD choosing the steps, 2 runs (2 to 3 atoms): 14 to 16 s each on 8 vCPUs (AMD EPYC).", "r²SCAN+rVV10 single point of a molecule in the DFT code, with a search for lower electronic states, 2 runs (2 to 3 atoms): 14 to 26 s each on 8 vCPUs (AMD EPYC, Intel Xeon).", "relaxations with the learned potential PET-MAD and D3(BJ), 2 runs (69 to 70 atoms): 83 to 212 s each on 8 vCPUs (AMD EPYC, Intel Xeon).", "search for the step's paths with the learned potential PET-MAD and D3(BJ) (72 atoms): 1,708 s on 16 vCPUs (AMD EPYC).", "starts for a second search with the learned potential PET-MAD and D3(BJ) (72 atoms): 328 s on 8 vCPUs (AMD EPYC).", "searches for saddles and their ends with a learned potential, and not DFT (72 atoms): 70 s on one shared H100.", "single points on a second search's paths with the learned potential PET-MAD and D3(BJ) (72 atoms): 87 s on 4 vCPUs (AMD EPYC).", "r²SCAN+rVV10 search for saddles and their ends in the DFT code, with the learned potential PET-MAD choosing the steps (72 atoms): 1,501 s on 16 vCPUs (AMD EPYC).", "first guesses at the step's saddles with the learned potential PET-MAD and D3(BJ) (72 atoms): 189 s on 16 vCPUs (Intel Xeon).", "relaxations with a learned potential, and not DFT (69 atoms): 13 s on one shared H100.", "checks of the proposed structures with the learned potential PET-MAD and D3(BJ) (72 atoms): 30 s on 8 vCPUs (Intel Xeon).", "rev-vdW-DF2 single point, with a search for lower electronic states, 2 runs (69 to 70 atoms): 372 to 548 s each on 16 vCPUs (AMD EPYC, Intel Xeon).", "RPBE single point, with a search for lower electronic states, 2 runs (69 to 70 atoms): 356 to 548 s each on 16 vCPUs (AMD EPYC, Intel Xeon).", "rev-vdW-DF2 single point of a molecule in the DFT code, with a search for lower electronic states, 2 runs (2 to 3 atoms): 11 to 24 s each on 8 vCPUs (AMD EPYC, Intel Xeon).", "RPBE single point of a molecule in the DFT code, with a search for lower electronic states, 2 runs (2 to 3 atoms): 6 to 12 s each on 8 vCPUs (AMD EPYC).", "rev-vdW-DF2 single points on 2 structures in the DFT code, with a search for lower electronic states (72 atoms): 618 s on 16 vCPUs (AMD EPYC).", "RPBE single points on 2 structures in the DFT code, with a search for lower electronic states (72 atoms): 627 s on 16 vCPUs (AMD EPYC).", "r²SCAN+rVV10 force constants by finite differences in the DFT code, 3 runs (69 to 72 atoms): 1,362 to 2,158 s each on 16 vCPUs (AMD EPYC, Intel Xeon).", "r²SCAN+rVV10 force constants by finite differences in the DFT code, 2 runs (2 to 3 atoms): 23 to 69 s each on 8 vCPUs (AMD EPYC)."]}